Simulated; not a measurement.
{"formula": "Bi6Ti3TeO18", "space_group": "P1", "property": "point defect", "of": {"defect": "O vacancy", "site": ["O", "1a", 0.3886, 0.0427, 0.9122]}, "method": {"name": "r²SCAN supercell at one k-point, searched from several starting structures in PBEsol, corrected for its size, and set against HSE06's band edges", "program": "VASP 6.6.1, with our DFT code for the band edges and the permittivity, and pydefect 0.10.1 for the correction", "known_error": "Seven anion vacancies' levels were 0.6 eV from measured ones on average; formation energies were 0.5 eV off for Schottky and Frenkel pairs, nearly all in halides, and a like calculation of neutral oxygen vacancies was 0.8 eV off."}, "notes": ["In such a compound of Bi and Ti, HSE06's gap may be too wide as well as too narrow, and the levels' depths err with it. The edges' error also passes into the formation energies of charged states, and of those with a shallow or localised carrier."], "caution": "Some of these results are doubtful; see the notes after them.", "values": {"host_band_gap_eV": 3.75, "stable_charges": [2, 0], "further_charges_may_be_stable": true, "transition_levels": [{"charges": "+2/0", "above_valence_band_eV": 3.22, "below_conduction_band_eV": 0.53}], "formation_energy_with_fermi_level_at_valence_band_top_eV": {"+2": -2.65, "+1": 0.63, "0": 3.78}, "formation_energy_with_fermi_level_in_mid_gap_eV": 1.09, "growth_for_these_energies": {"favours_the_defect": "most", "chemical_potentials_from_elements_at_0_K_eV": {"O": -1.39}, "in_equilibrium_with": ["solid Bi₄Ti₃O₁₂ from the Materials Project", "solid Bi₂O₂(TeO₃) from the Materials Project"]}, "opposite_growth": {"chemical_potentials_from_elements_at_0_K_eV": {"O": -1.1}, "in_equilibrium_with": ["O₂ gas at 1000 K and 1 bar"], "adds_to_formation_energy_eV": 0.29}, "capture_of_a_carrier": {"charge_before": 0, "captures": "hole", "zero_phonon_line_eV": 3.15, "relaxation_energy_eV": 1.11, "mean_phonon_energy_meV": 33, "huang_rhys_factor": null, "classical_barrier_to_nonradiative_capture_eV": 0.93, "emission_peak_if_radiative_eV": 2.03, "emission_width_at_300_K_eV": 0.6}}, "structure": {"cell": {"a": 5.355, "b": 5.39, "c": 13.001, "alpha": 90.06, "beta": 101.88, "gamma": 90.17}, "sites": [["Bi", "1a", 0, 0, 0], ["Bi", "1a", 0.069, 0.4882, 0.2043], ["Bi", "1a", 0.2771, 0.4822, 0.6084], ["Bi", "1a", 0.4698, 0.5054, 0.0008], ["Bi", "1a", 0.6044, -0.0001, 0.2019], ["Bi", "1a", 0.7654, 0.0079, 0.6141], ["Ti", "1a", 0.1909, 0.0474, 0.4177], ["Ti", "1a", 0.3586, 0.0377, 0.7761], ["Ti", "1a", 0.8703, 0.5439, 0.7802], ["Te", "1a", 0.6909, 0.5577, 0.4242], ["O", "1a", 0.0495, 0.0741, 0.2794], ["O", "1a", 0.0679, 0.281, 0.7287], ["O", "1a", 0.1135, 0.7778, 0.7322], ["O", "1a", 0.2752, 0.2644, 0.098], ["O", "1a", 0.287, 0.7645, 0.0971], ["O", "1a", 0.3372, 0.0809, 0.5824], ["O", "1a", 0.3895, 0.3635, 0.4119], ["O", "1a", 0.3886, 0.0427, 0.9122], ["O", "1a", 0.4837, 0.8557, 0.4077], ["O", "1a", 0.5686, 0.3401, 0.7514], ["O", "1a", 0.6441, 0.84, 0.7543], ["O", "1a", 0.6802, 0.5479, 0.2782], ["O", "1a", 0.6973, 0.5858, 0.5755], ["O", "1a", 0.7744, 0.2676, 0.0978], ["O", "1a", 0.7858, 0.7655, 0.0991], ["O", "1a", 0.9228, 0.287, 0.4628], ["O", "1a", 0.9734, 0.5407, 0.9157], ["O", "1a", 0.9861, 0.7785, 0.452]], "relaxed_in": "r²SCAN", "starting_structure": "a guess, made by putting other elements into another crystal's structure, and relaxing or resizing it with learned potentials"}, "ground_state": {"method": "r²SCAN", "program": "our DFT code", "energy_above_hull_meV_per_atom": 0, "magnetic_order": "none"}, "notes_on_the_results": {"notes": ["Charges from +2 to 0 were calculated, in a supercell of 112 atoms whose images lie 10.8 Å apart. There, at one mean-value k-point, away from Γ, VASP relaxed seven defect structures with PBEsol, and then, with r²SCAN, the best at each charge that the defect held. A relaxation stops, often at its first step in the second functional, once it is predicted to gain under 4 meV more in the first or 8 meV in the second, and that gain is counted. One that runs out of steps may have up to 50 meV left. The size correction (after Kumagai and Oba) uses a static permittivity of 50 to 73 by axis. Of three sites it is on the one that is lowest at a charge of +2, by 0.52 and 0.64 eV in PBEsol. Its other charges were started only there, and on another site its levels may differ. Of the 18 sites that O has, only three were calculated.", "Aligned by the mean electrostatic potential, HSE06's valence-band top lies 0.53 eV below r²SCAN's, and its conduction-band bottom 0.39 eV above r²SCAN's, whose gap is 2.83 eV with the supercell's settings. These values leave out spin–orbit coupling, which narrows the ground state's gap by 0.03 eV. Unless it is said below, a deep level stays put while those edges move, so its depth changes by that edge's shift.", "The level (+2/0) takes more than one electron at once, but there the charge +1 lies 0.07 eV higher, so near that a negative U isn't shown.", "At a charge of +2, its nearest Ti (at first 1.74 Å away) moves about 0.6 Å outwards. At a charge of 0, its nearest Ti (at first 1.74 Å away) moves about 0.3 Å outwards.", "At a charge of 0 the defect can capture a hole from the valence-band top, which frees 3.15 eV. The atoms then move, by 12.8 amu^½ Å in mass-weighted distance, and give 1.11 eV to phonons, so the emission peaks at 2.03 eV. Of that relaxation, 0.20 eV is the correction for the cell's size, mostly for the ions' polarisation beyond it. The motion and its forces are only those within the cell. By the forces that set off that motion, the phonons' mean energy is 33 meV, and so the Huang–Rhys factor is 33. That makes the band 0.45 eV wide at half its height in the cold, and 0.60 eV at 300 K. The two states' parabolas cross 0.93 eV up, which is the classical barrier to capture without light. Any error in HSE06's gap passes into these energies. This capture is at the level (+1/0), 3.15 eV above the valence-band top and 0.60 eV below the conduction-band bottom. That isn't among the levels above, since the state at a charge of +1 misses being stable by 0.07 eV where it comes nearest. In that state, with one unpaired electron and 49% of the atoms' spin on one Te and three O, its nearest Ti (at first 1.74 Å away) moves about 0.55 Å outwards. Stiff modes rule the phonons' mean energy, and far softer ones the atoms' motion, so that Huang–Rhys factor can't be trusted. The hole is taken from its band's edge, though by this method it first traps itself in this crystal, by 0.45 eV, which would lower the zero-phonon line by as much. In our tests in GaN, this method's emission peaks were 0.15 to 0.9 eV too low.", "No run was made at a negative charge, since the search stops where PBEsol shows no level of the defect's own for more electrons, so such a state isn't ruled out.", "O₂ is taken as no richer than at 1000 K and 1 bar, and all else is at 0 K. With the Fermi level less than 1.33 eV above the valence-band top its energy is below zero, so it would form until it had pushed the Fermi level back.", "The remaining notes are on the crystal's structure and ground state.", "Without spin–orbit coupling, a wide gap in r²SCAN of an oxide of Bi is typically within about 10% of the measured edge of absorption."]}, "run_times": {"this_property": ["Our DFT code, r²SCAN single point (28 atoms, 30 k-points): 14 s on 16 vCPUs (AMD EPYC).", "Our DFT code, HSE06 single point with band energies (28 atoms, 30 k-points, bands at 5 k-points): 8.2 min on 16 vCPUs (AMD EPYC).", "Our DFT code, r²SCAN single point with band energies (28 atoms, 60 k-points, bands at 4 k-points): 24 s on 16 vCPUs (AMD EPYC).", "Our DFT code, r²SCAN DFPT Γ-point phonons, permittivity and Born charges with their ground state (28 atoms, 40 k-points, further k-points of its own for the field's response): 3.9 min on 16 vCPUs (AMD EPYC).", "Our DFT code, r²SCAN DFPT Γ-point phonons with their ground state (28 atoms, 168 k-points): 23 min on 16 vCPUs (AMD EPYC).", "pydefect, finite-size charge corrections, 13 runs: 2 to 6 s each on 4 vCPUs, summing to 33 s.", "Its runs, timed or not, include those on the perfect crystal, and any on an element, but not those behind its hull of competing phases."]}}